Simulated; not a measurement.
{"formula": "Y2PdAu3Ga4", "space_group": "P-4m2", "property": "Mössbauer parameters", "of": {"nucleus": "197Au"}, "method": {"name": "r²SCAN", "program": "dft", "known_error": "Those of linear gold(I) were 11 to 38% too small, and those of square-planar gold(III) up to 1.9 mm/s off, most of all where the measured one is near zero."}, "notes": ["Spin–orbit coupling is left out, which can move the gradients at and beside Au. In our tests it moved some heavy elements' by next to nothing, and Bi's in Bi₂Se₃ by over half.", "The line was fitted to shifts from −1.47 to +2.45 mm/s, so one outside that range may be further off."], "caution": "Some of these results are doubtful; see the notes after them.", "structure": {"cell": {"a": 4.232, "c": 10.736}, "sites": [["Y", "2g", 0, 0.5, 0.2464], ["Pd", "1a", 0, 0, 0], ["Au", "1b", 0.5, 0.5, 0], ["Au", "2g", 0, 0.5, 0.6395], ["Ga", "1c", 0.5, 0.5, 0.5], ["Ga", "1d", 0, 0, 0.5], ["Ga", "2g", 0, 0.5, 0.8702]], "relaxed_in": "r²SCAN", "starting_structure": "a calculated one from the Alexandria database"}, "values": {"sites": {"Au1": {"isomer_shift_mm_per_s": null, "quadrupole_splitting_mm_per_s": -0.06}, "Au2": {"isomer_shift_mm_per_s": null, "quadrupole_splitting_mm_per_s": -0.1}}}, "ground_state": {"method": "r²SCAN", "program": "dft", "energy_above_hull_meV_per_atom": 23, "magnetic_order": "none"}, "notes_on_the_results": {"notes": ["The parameters are for atoms at rest. Velocities are for the γ ray of 77.3 keV. The splitting has the sign of eQVzz, for the ground level's tabulated quadrupole moment Q of +547 mb (Stone, IAEA, INDC(NDS)-0833, 2021). A site's number counts its element's sites in the structure's order.", "At Au1 the isomer shift comes out as +3.27 mm/s.", "At Au1, a coarser mesh of k-points changes the quadrupole splitting by 0.03 mm/s.", "So its gradient, in 10²¹ V/m², isn't given as a value: Vzz = −0.60 along c and η = 0.", "At Au2 the isomer shift comes out as +4.61 mm/s.", "At Au2, a coarser mesh of k-points changes the quadrupole splitting by 0.04 mm/s.", "So its gradient, in 10²¹ V/m², isn't given as a value: Vzz = −0.83 at right angles to c and η = 0.73.", "By Löwdin's projections in the DFT code, Au1's d orbitals hold 9.56 electrons, and dxy + dx²−y² − (dxz + dyz)/2 − dz² is 0.00, with z along the axis of Vzz; Au2's d orbitals hold 9.53 electrons, and dxy + dx²−y² − (dxz + dyz)/2 − dz² is 0.00, with z along the axis of Vzz. These counts move charge from anions to cations, so they compare only between sites with like neighbours, and to about 0.03 electron. A positive imbalance makes Vzz more positive, but uneven p orbitals, which aren't counted, often outweigh it.", "The isomer shift is against a source in Pt, from the density at the nucleus by a straight line that is fitted to the measured shifts of 12 sites. It misses those by nearly a fifth of their range, so the shift isn't given as a value."]}, "run_times": {"this_property": ["r²SCAN single point with electric field gradients (10 atoms, 2,000 k-points): 96 s on 4 vCPUs (Intel Xeon).", "r²SCAN single point with electric field gradients on a coarser k-mesh as a check (10 atoms, 968 k-points): 2.4 min on 4 vCPUs (Intel Xeon).", "r²SCAN single point (10 atoms, 432 k-points): 37 s on 4 vCPUs (AMD EPYC).", "Together these used 19 vCPU-minutes."]}}